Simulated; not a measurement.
{"formula": "Ba5Al2As6", "space_group": "Pbam", "property": "refractive index and optical absorption", "method": {"name": "r²SCAN+rVV10 by independent particles, moved to HSE06's gap, without excitons, local fields, phonons or spin–orbit coupling", "program": "dft", "known_error": "In our tests on 54 crystals with direct gaps over 1.2 eV, it missed the refractive index measured below the gap by 3% on average, while Abbe numbers were about a quarter too high, and absorption near the edge was often only half the measured."}, "notes": ["Local fields, which are strong in a molecule or a molecular ion, would lower the index most along its bonds, and can halve the birefringence.", "Coordinates of k are in the reciprocal axes of the conventional cell."], "caution": "The crystal's structure or ground state is in some doubt; see the notes after the results.", "values": {"refractive_index_at_long_wavelengths": 3.11, "electronic_permittivity": 9.65, "refractive_index_at_589_nm": 3.43, "refractive_index_at_589_nm_by_polarisation": {"along a": 3.56, "along b": 3.63, "along c": 3.08}, "birefringence_at_long_wavelengths": 0.098, "birefringence_at_589_nm": 0.543, "abbe_number": null, "onset_of_direct_absorption_at_1_per_μm_eV": 1.27, "onset_above_band_gap_eV": 0.61, "onset_of_direct_absorption_at_10_per_μm_eV": 1.81, "direct_absorption_at_589_nm_per_μm": 18, "efficiency_of_an_ideal_solar_cell_0.5_μm_thick_by_direct_absorption_percent": 15.4}, "structure": {"cell": {"a": 12.706, "b": 14.295, "c": 4.393}, "sites": [["Ba", "2a", 0, 0, 0], ["Ba", "4g", 0.0866, 0.2559, 0], ["Ba", "4g", 0.1746, 0.5084, 0], ["Al", "4h", 0.1766, 0.7046, 0.5], ["As", "4g", 0.1608, 0.7996, 0], ["As", "4h", 0.0021, 0.412, 0.5], ["As", "4h", 0.1648, 0.102, 0.5]], "relaxed_in": "r²SCAN+rVV10", "starting_structure": "a calculated one from the Alexandria database"}, "ground_state": {"method": "r²SCAN+rVV10", "program": "dft", "energy_above_hull_meV_per_atom": 66, "magnetic_order": "none"}, "notes_on_the_results": {"notes": ["Every transition is moved up by 0.32 eV, which makes the least direct gap 0.66 eV, as in HSE06. That is also its band gap.", "The transition across r²SCAN+rVV10's least direct gap, at a point near k = (0, 0.44, 0), is forbidden or nearly so: its Kane energy 2|p|²/m is under 0.01 eV. The first transition at that point whose mean Kane energy is 1 eV or more lies 0.93 eV higher.", "Direct absorption that is under 1 per μm, but can still matter in a thick piece, begins at the least direct gap of 0.66 eV.", "Some polarisation reaches 1 per μm at 0.96 eV, and at 1.40 eV all of them do, a spread of 0.44 eV. By axis, it is first reached at 1.26 eV along a, 1.40 eV along b and 0.96 eV along c. In between, the strongest absorption falls back to 0.76 per μm, at 1.21 eV.", "Up to 8 eV, the mean ε₂, smoothed by 0.1 eV, has peaks of 5.8 at 2.1 eV and 11 at 4.6 eV.", "Light of 589 nm lies above the direct gap, so the index there is the real part of a complex one, which we haven't tested and which can change fast with the wavelength. The mean index doesn't rise from 656 nm to 486, where it is 3.67 and 3.56, so it has no Abbe number.", "Sunlight (AM1.5G) offers 61.1 mA/cm² above the band gap of 0.66 eV, of which a film 500 nm thick on a mirror, with no reflection at its front, absorbs 43.9. With only the radiative loss of a perfect absorber with that gap, a film's efficiency would be 15.4%.", "The onsets share the error of HSE06's gap. In our tests on 27 semiconductors to which it gave under 1 eV, HSE06 missed the measured gap by 0.2 eV on average.", "The remaining notes are on the crystal's structure and ground state.", "In r²SCAN+rVV10, a gap as narrow as this crystal's is often half the real one, or less."]}, "run_times": {"this_property": ["HSE06 single point with band energies (26 atoms, 10 k-points, bands at 9 k-points): 86 s on 32 vCPUs (Intel Xeon).", "r²SCAN+rVV10 single point with independent-particle optics (26 atoms, 60 k-points, 30-point k-mesh for the optics, 335 bands, k·p interpolation between the k-points): 2.8 min on 16 vCPUs (Intel Xeon).", "r²SCAN+rVV10 single point with independent-particle optics (26 atoms, 60 k-points, 1 k-point for the optics, 84 empty bands): 27 s on 16 vCPUs (AMD EPYC).", "Together these used 98 vCPU-minutes."]}}